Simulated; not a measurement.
{"formula": "Al2CS", "space_group": "I-42d", "property": "self-trapping of a carrier as a small polaron", "of": {"carrier": "electron"}, "method": {"name": "r²SCAN supercell at one k-point, searched from several distortions in PBEsol, with the carrier's self-interaction avoided by taking its energy from an orbital of the distorted, neutral cell and its forces from a run with a twentieth of it", "program": "VASP 6.6.1, with our DFT code for the permittivities", "known_error": "In 34 cases in oxides and halides, of which only three were free holes, it agreed with measurement on whether a carrier traps itself."}, "notes": ["A starting distortion around a single atom was calculated for Al, and for no other element.", "The remaining notes are on the crystal's structure and ground state.", "The gap in r²SCAN is typically 20 to 30% too narrow, by our tests."], "structure": {"cell": {"a": 5.015, "c": 9.68}, "sites": [["Al", "8d", 0.1762, 0.25, 0.125], ["C", "4a", 0, 0, 0], ["S", "4b", 0, 0, 0.5]], "relaxed_in": "r²SCAN", "starting_structure": "a calculated one from the Open Quantum Materials Database"}, "values": {"trapping_energy_eV": 0.0}, "ground_state": {"method": "r²SCAN", "program": "our DFT code", "energy_above_hull_meV_per_atom": 0, "magnetic_order": "none"}, "notes_on_the_results": {"notes": ["The supercell has 64 atoms, and its images lie 10.0 Å apart. In that cell, at one mean-value k-point, away from Γ, VASP relaxed two starting distortions with PBEsol, in which none bound the electron, and then the likeliest of them with r²SCAN. In r²SCAN, at that k-point, the undistorted cell's lowest empty orbital is 73% on Al, 17% on S and 10% on C, counting only what lies within spheres about the atoms, which would miss much of it if it is s-like.", "No self-trapped electron was found. From the likeliest starting structure it spread too far to count as localised in both functionals, even when the forces that it exerts on the atoms were artificially increased. So the trapping energy is given as 0. A large polaron, wider than the cell, isn't ruled out."]}, "run_times": {"this_property": ["Our DFT code, r²SCAN single point (8 atoms, 75 k-points): 3 s on 4 vCPUs (AMD EPYC 9R45).", "Our DFT code, r²SCAN DFPT Γ-point phonons, permittivity and Born charges with their ground state (8 atoms, 128 k-points, further k-points of its own for the field's response): 12 s on 16 vCPUs (Intel Xeon)."]}}